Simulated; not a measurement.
{"formula": "La3Ru2Au", "space_group": "P4/mmm", "property": "electric field gradients and quadrupole couplings", "method": {"name": "r²SCAN", "program": "dft", "known_error": "These runs use's own PAW data, which differ from the ground state's."}, "notes": ["The gradients are for atoms at rest. Vzz is the tensor's principal value of largest size. A coupling is the size of eQVzz/h, for the isotope's tabulated quadrupole moment Q (Stone, IAEA, INDC(NDS)-0833, 2021). A site's number counts its element's sites in the structure's order.", "Spin–orbit coupling is left out, which can move the gradients at and beside Au. In our tests it moved some heavy elements' by next to nothing, and Bi's in Bi₂Se₃ by over half."], "caution": "Some of these results are doubtful; see the notes after them.", "structure": {"cell": {"a": 3.537, "c": 11.421}, "sites": [["La", "1a", 0, 0, 0], ["La", "2g", 0, 0, 0.3137], ["Ru", "2h", 0.5, 0.5, 0.1649], ["Au", "1d", 0.5, 0.5, 0.5]], "relaxed_in": "r²SCAN", "starting_structure": "a calculated one from the Alexandria database"}, "values": {"sites": {"La1": {"Vzz_1e21_V_per_m2": -6.81, "asymmetry": 0.0, "isotope": "139La", "quadrupole_coupling_size_MHz": 33.9, "highest_NQR_line_MHz": 7.27}, "La2": {"Vzz_1e21_V_per_m2": -4.51, "asymmetry": 0.0, "isotope": "139La", "quadrupole_coupling_size_MHz": 22.4, "highest_NQR_line_MHz": 4.81}, "Ru": {"Vzz_1e21_V_per_m2": 2.38, "asymmetry": 0.0, "isotope": "101Ru", "quadrupole_coupling_size_MHz": 26.5, "highest_NQR_line_MHz": 7.94}, "Au": {"Vzz_1e21_V_per_m2": 2.08, "asymmetry": 0.0, "Vzz_axis": "along c", "isotope": "197Au", "quadrupole_coupling_size_MHz": 27.5, "highest_NQR_line_MHz": 13.8}}}, "ground_state": {"method": "r²SCAN", "program": "dft", "energy_above_hull_meV_per_atom": 80, "magnetic_order": "none"}, "notes_on_the_results": {"notes": ["At Au, a coarser mesh of k-points changes the gradient by 18%.", "By Löwdin's projections in the DFT code, Au's d orbitals hold 9.66 electrons, and dxy + dx²−y² − (dxz + dyz)/2 − dz² is +0.01, with z along the axis of Vzz. These counts move charge from anions to cations, so they compare only between sites with like neighbours, and to about 0.03 electron. A positive imbalance makes Vzz more positive, but uneven p orbitals, which aren't counted, often outweigh it.", "The gradient at Au is less sure than the known error says. Those of linear gold(I) were 11 to 38% too small, and those of square-planar gold(III) up to 1.9 mm/s off, most of all where the measured one is near zero.", "At La1, La2 and Ru, a coarser mesh of k-points may change the gradient by up to a quarter, or by 0.04 × 10²¹ V/m² where it is small."]}, "run_times": {"this_property": ["r²SCAN single point with electric field gradients (6 atoms, 2,560 k-points): 84 s on 4 vCPUs (Intel Xeon).", "r²SCAN single point with electric field gradients on a coarser k-mesh as a check (6 atoms, 1,296 k-points): 38 s on 4 vCPUs (Intel Xeon).", "r²SCAN single point (6 atoms, 588 k-points): 24 s on 4 vCPUs (AMD EPYC).", "Together these used 9.7 vCPU-minutes."]}}